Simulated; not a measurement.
{"fragment": "Al(N(CH3)2)2Cp", "formula": "AlC9H17N2", "abbreviations": {"Cp": "cyclopentadienyl, C5H5"}, "face": "Ni₂Al₃(10-11)", "about": "Part of a network of reactions for the thermal atomic layer deposition of Ni2Al3 on itself. The slab was cut from the crystal at rev-vdW-DF2's lattice (a = 4.023, c = 4.895 Å), and is 8.5 Å thick, with its lowest 56% of atoms held and Al outermost. In rev-vdW-DF2 it had the lowest surface energy of 27 endings of 9 low-index faces that aren't polar, each in its smallest cell, at chemical potentials midway between those of the film's equilibria with its two neighbouring solids. In rev-vdW-DF2's tests of this slab with Cl, CO and an adatom, a finer k-mesh than the energies' moved an energy of adsorption by up to 0.01 eV (0.9%), a wider cell (where the site was the same) by 0.01 eV (0.9%), and more held layers by 0.04 eV (2.9%), where the percentages are of those energies' mean size.", "method": "Plane-wave PAW DFT. rev-vdW-DF2 made the structures and vibrations, from starts that learned potentials proposed, and r²SCAN+rVV10, optB88-vdW and RPBE are single points on those structures. optB88-vdW is close kin to rev-vdW-DF2, so their agreement shows little, and RPBE has no dispersion, so it binds large fragments too weakly. A star marks what is adsorbed. Each fragment is alone in its cell on a clean face, where a film that grows is crowded and rough. Energies are electronic, with no zero-point energy unless they say so. The slab is Al96Ni48, with its lowest 80 atoms held, in a cell of 1.93 nm² by 27.5 Å, with a dipole correction. Its k-mesh is 2×2 shifted for structures and 3×3 for energies, which are extrapolated from a Gaussian smearing of 0.2 eV. Each energy had a search for lower electronic states. rev-vdW-DF2's also tested for a magnet, and the other methods have spin only where it found one. Free molecules and solids were relaxed in rev-vdW-DF2 too, in cells and meshes of their own, and each method has one cutoff for them and the slab. Atoms count as bonded within 1.22 times the sum of their covalent radii plus 0.1 Å, and hollows of different stacking aren't told apart. Wavenumbers are with the slab held still, so by the reduced mass the stretch of a bond to one of its atoms is too low, by up to about half where that atom is much the lighter.", "search": "The learned potential PET-MAD relaxed 112 starts, which were made by docking it at random sites. It then tried 96 changes to the lowest. Another learned potential relaxed 144 more starts. DFT relaxed 4 of the proposed structures.", "known_errors": ["Against 9 binding energies of H, O and small molecules on Ru, Rh and Ir, derived from measurements, the mean absolute error was 0.33 eV (29% of the mean size) in rev-vdW-DF2, 0.49 (43%) in r²SCAN+rVV10, 0.33 (29%) in optB88-vdW and 0.29 (25%) in RPBE. In rev-vdW-DF2, all of them were too strong. RPBE's error is mostly that of NH₃ and two alkanes, which it binds too weakly or not at all. In rev-vdW-DF2, 7 differences between them of over 0.2 eV (0.61 on average) were 25% off, and 100% had the right sign. So rev-vdW-DF2 missed our pass mark (0.2 eV and 25%, with differences under 50% off and 85% right in sign). Trends between faces are barely tested. No measured case had a halogen, a precursor or a large ligand, or was on Mo or a compound.", "In all 26 whole reactions that were checked against tabulated enthalpies (of metal halides, carbonyls and RuO₄), all four methods put the way from the gaseous precursor to the film too far uphill, by a mean 1.6 to 1.9 eV a molecule (47% to 57% of the mean size). Their spread doesn't show this error, and how it's shared among the steps is unknown.", "A random 75 early fragments were searched again, about three times as hard and from another seed. In rev-vdW-DF2 that found a state over 0.1 eV lower (3% of a mean formation energy) in 6 of them, by at most 0.8 eV. The larger ones among them had had about 50 to 65 starts on PET-MAD, where later ones have 112."], "first_starts_that_became_something_else_on_PET-MAD": {"Al(N(CH3)2)2* + (Cp)*": 2, "Al(N(CH3)2)(Cp)* + N(CH3)2*": 1}, "adsorption_energy_eV": {"reaction": "Al(N(CH3)2)2Cp(g) → Al(N(CH3)2)2(Cp)*", "rev-vdW-DF2": -3.37, "r²SCAN+rVV10": -3.52, "optB88-vdW": -3.42, "RPBE": -1.29, "range": "2.23 eV, 77% of their mean size (0.15 eV without RPBE)", "signs": "agree"}, "formation_energy_eV": {"reaction": "Al(solid) + 9 CH4(g) + 2 NH3(g) → Al(N(CH3)2)2(Cp)* + 12.5 H2(g)", "rev-vdW-DF2": 5.86, "r²SCAN+rVV10": 6.93, "optB88-vdW": 5.5, "RPBE": 9.67, "range": "4.17 eV, 60% of their mean size (1.43 eV without RPBE)", "signs": "agree"}, "desorption": {"about": "Whole, by detailed balance with an ideal gas, assuming that every collision sticks with no barrier, on 15 sites a nm². It may react sooner. The adsorbate's atoms vibrate harmonically on a rigid slab, with imaginary modes and those under 50 cm⁻¹ raised to that, which understates the entropy of what is loosely bound.", "°C": [200, 300, 400], "rev-vdW-DF2_zero_point_change_on_adsorbing_eV": 0.03, "free_energy_of_adsorption_at_10_Pa_eV": {"rev-vdW-DF2": [-1.59, -1.22, -0.85], "r²SCAN+rVV10": [-1.75, -1.37, -1.01], "optB88-vdW": [-1.64, -1.27, -0.9], "RPBE": [0.48, 0.85, 1.22]}, "log10_rate_constant_per_s": {"rev-vdW-DF2": [-13.1, -7.0, -2.7], "r²SCAN+rVV10": [-14.8, -8.4, -3.8], "optB88-vdW": [-13.7, -7.4, -3.0], "RPBE": [8.9, 11.3, 12.9], "range": [23.7, 19.7, 16.7], "range_without_RPBE": [1.7, 1.4, 1.1]}}, "in_rev-vdW-DF2": {"bonded": "Al to 3 Al; N to 1 Al (×2); C to 1 Al (×4)", "bonds_to_the_slab_Å": {"Al1–Al(s)": [2.53, 2.89, 2.89], "N6–Al(s)": [2.07], "N15–Al(s)": [2.07], "C22–Al(s)": [2.11], "C24–Al(s)": [2.51], "C26–Al(s)": [2.53], "C28–Al(s)": [2.11]}, "own_bonds_Å": {"Al1–N6": 1.98, "C2–N6": 1.48, "N6–C7": 1.49, "Al1–N15": 1.98, "C11–N15": 1.48, "N15–C16": 1.49, "Al1–C20": 2.04, "C20–C22": 1.58, "C22–C24": 1.49, "C24–C26": 1.38, "C20–C28": 1.58, "C26–C28": 1.49}, "bader_charge_e": "not given, as its basins were doubtful", "work_function_eV": {"clean": 3.88, "with_it": 3.23}, "largest_move_of_a_slab_atom_Å": 0.39, "wavenumbers_cm-1": "84 94 103 137 156 159 172 186 201 215 223 236 238 253 260 278 280 285 316 344 354 367 417 418 436 512 526 560 583 689 747 750 825 843 881 883 886 928 962 973 995 1008 1011 1058 1065 1075 1079 1083 1088 1133 1138 1142 1193 1195 1210 1222 1298 1380 1382 1404 1407 1412 1426 1427 1435 1435 1446 1448 1451 1472 2769 2884 2889 2894 2895 2939 2943 2949 2949 2954 2958 2986 3006 3018 3018 3069 3087", "poses_and_their_eV_above_it_on_the_structures_mesh": [["Al to 3 Al; N to 1 Al (×2); C to 1 Al (×4)", 0.0], ["Al to 3 Al; N to 1 Al (×2); C to 1 Al (×2)", 0.31], ["Al to 3 Al; N to 1 Al (×2)", 0.32], ["Al to 4 Al and 1 Ni; N to 1 Al (×2); C to 1 Al (×4)", 0.39]], "structure_Å": "Al1 0.00 0.00 2.02; C2 -2.90 -0.01 2.91; H3 -3.12 0.92 2.37; H4 -2.65 0.23 3.96; H5 -3.83 -0.61 2.91; N6 -1.81 -0.77 2.25; C7 -1.72 -2.07 2.96; H8 -0.94 -2.70 2.51; H9 -1.48 -1.92 4.03; H10 -2.68 -2.61 2.89; C11 -1.07 2.70 2.91; H12 -0.84 3.78 2.91; H13 -2.02 2.58 2.37; H14 -1.20 2.38 3.96; N15 0.03 1.96 2.25; C16 1.28 2.36 2.96; H17 2.15 1.87 2.51; H18 1.23 2.08 4.03; H19 1.43 3.45 2.88; C20 1.60 -1.08 2.66; H21 1.58 -1.06 3.78; C22 3.03 -0.56 2.25; H23 3.40 0.25 2.90; C24 3.87 -1.78 2.37; H25 4.95 -1.77 2.51; C26 3.10 -2.92 2.37; H27 3.49 -3.93 2.51; C28 1.65 -2.60 2.25; H29 1.04 -3.24 2.90; Al(s) 0.64 -0.43 -0.40; Al(s) -2.03 -0.98 0.20; Al(s) 0.14 2.25 0.20; Al(s) 3.25 0.08 0.25; Al(s) 4.12 -2.76 0.06; Al(s) 1.16 -3.04 0.24"}, "notes_on_the_results": {"doubts": ["It has a ring that lies on the slab, and holds its Al by only one carbon, so it's well on the way to splitting."]}, "run_times": ["a search for a fragment's poses with the learned potential PET-MAD (173 atoms): 2,642 s on 16 vCPUs (Intel Xeon).", "relaxations with a learned potential, and not DFT (173 atoms): 44 s on one shared H100.", "rev-vdW-DF2 relaxation of a slab, 5 runs (144 to 173 atoms): 128 to 606 s each on 16 vCPUs (AMD EPYC, Intel Xeon).", "rev-vdW-DF2 single point on a slab, with a search for lower electronic states, 2 runs (144 atoms): 99 to 707 s each on 16 vCPUs (AMD EPYC, Intel Xeon).", "r²SCAN+rVV10 single point on a slab, with a search for lower electronic states, 2 runs (144 to 173 atoms): 380 to 693 s each on 16 vCPUs (Intel Xeon).", "optB88-vdW single point on a slab, with a search for lower electronic states, 2 runs (144 to 173 atoms): 102 to 139 s each on 16 vCPUs (AMD EPYC).", "RPBE single point on a slab, with a search for lower electronic states, 2 runs (144 to 173 atoms): 76 to 135 s each on 16 vCPUs (AMD EPYC, Intel Xeon).", "a run of the DFT code that needed more memory (173 atoms): 255 s on 16 vCPUs (AMD EPYC).", "rev-vdW-DF2 single point on a slab, with a search for lower electronic states (173 atoms): 371 s on 32 vCPUs (AMD EPYC).", "rev-vdW-DF2 force constants of an adsorbate by finite differences in the DFT code, 5 runs (173 atoms): 1,191 to 2,637 s each on 16 vCPUs (AMD EPYC, Intel Xeon)."]}